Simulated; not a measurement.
{"formula": "SrNiRh2Ga4", "space_group": "R-3m", "property": "orbital make-up of the electronic states", "method": {"name": "r²SCAN, with Löwdin's projections of the states", "program": "our DFT code", "known_error": "In our tests on 61 crystals, our DFT code and VASP agreed within 0.05 eV on a centre and 1 point on a share nine times in ten, but another choice of orbitals often changes a share by 10 to 60% of itself, and typically moves a centre by 0.1 eV, or by 0.3 for an early metal's d and 0.7 for a metal's p."}, "notes": ["Our DFT code projects the states on free atoms' orbitals, made orthogonal by Löwdin's method, and our own script averages over energy, so counts and shares are approximate.", "A shell's centre is the mean energy of the middle 80% of its filled states, over all its element's atoms, and its marks are the means around their 10% and 90% points. Its count includes its share of the bonds, so a formally empty shell has one too.", "Energies are from the Fermi level, and states are counted down to −12 eV, or −17 for Ga 4s and Ga 4p. A shell may have gaps between its marks, so its centre is a mean and needn't be a level. Weight in a distant band can pull a mark far out, and the centre too.", "Densities of states are of both spins, and are converged to about 5%, except beside narrow peaks and in dips. Those at the Fermi level are averaged over about 0.1 eV, so beside a steep edge they take in its tail.", "The rest of the states lies in shells that aren't named, such as most elements' outer s, or in no orbital, as between the atoms. Most metals' empty p shells aren't projected on, so their neighbours' counts and shares take in part of that weight.", "The empty d shell of Sr is projected on for the shares, and not for the counts.", "The d shell of Sr is wide enough to take in part of the neighbours' states, so its weight at the Fermi level can be too high."], "structure": {"cell": {"a": 4.175, "c": 27.731}, "sites": [["Sr", "3a", 0, 0, 0], ["Ni", "3b", 0, 0, 0.5], ["Rh", "6c", 0, 0, 0.2259], ["Ga", "6c", 0, 0, 0.1347], ["Ga", "6c", 0, 0, 0.4096]], "relaxed_in": "r²SCAN", "starting_structure": "a calculated one from the Alexandria database"}, "values": {"filled_shells": {"Ni 3d": {"electrons_per_atom": 8.9, "centre_eV": -2.1, "lower_mark_eV": -3.7, "upper_mark_eV": -1.1}, "Rh 4d": {"electrons_per_atom": 8.4, "centre_eV": -2.76, "lower_mark_eV": -5.1, "upper_mark_eV": -1.2}, "Ga 4s": {"electrons_per_atom": 1.2, "centre_eV": -6.87, "lower_mark_eV": -9.6, "upper_mark_eV": -2.5}, "Ga 4p": {"electrons_per_atom": 2.2, "centre_eV": -3.44, "lower_mark_eV": -7.9, "upper_mark_eV": -0.6}}, "states_at_the_fermi_level_per_eV_per_atom": 0.44, "mean_states_per_eV_per_atom_in_ranges_from_the_fermi_level": {"−1.5 to 0 eV": 0.56, "−0.3 to 0 eV": 0.47, "0 to 0.3 eV": 0.46, "0 to 1.5 eV": 0.41}, "shares_at_the_fermi_level_percent": {"Ga 4p": 34, "Rh 4d": 31, "Ni 3d": 14, "Sr 4d": 12, "Ga 4s": 4, "the rest": 5}, "states_at_the_fermi_level_per_eV_per_atom_of_its_element": {"Sr 4d": 0.42, "Ni 3d": 0.48, "Rh 4d": 0.54, "Ga 4s": 0.038, "Ga 4p": 0.3}}, "ground_state": {"method": "r²SCAN", "program": "our DFT code", "energy_above_hull_meV_per_atom": 72, "magnetic_order": "none"}, "notes_on_the_results": {"notes": ["Within 1.5 eV of the Fermi level the density of states, per eV and atom and averaged over about 0.1 eV, is highest (1.29) at the lower end of that range. Within 1.5 eV of the Fermi level it is lowest (0.31) at +0.45 eV."]}, "run_times": {"this_property": ["Our DFT code, r²SCAN single point with density of states, 2 runs (8 atoms, 10×10×10 k-mesh, 18×18×18 k-mesh for the density of states): 37 to 41 s each on 16 vCPUs (AMD EPYC).", "Of these, the runs added for the analysis of the shells (methods run: r²SCAN) used 9.9 vCPU-minutes.", "Of these, the runs added for the analysis of the Fermi level (methods run: r²SCAN) used 11 vCPU-minutes.", "A calculation may also rest on runs that weren't added for it."]}}